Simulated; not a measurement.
{"formula": "Sr2CuO2Se", "space_group": "P4/mmm", "property": "magnetic ground state among collinear orders", "method": {"name": "r²SCAN", "program": "dft", "known_error": "On insulators without a U in our tests, it told rightly whether a magnet has a net moment or is an antiferromagnet in 124 of 135, missed measured ordered moments by 0.4 μB on average, and gave an order to 9 of 22 that really have none. Its competing phases and elements may have used any of our builds. Put on one zero, their energies agreed within 0.13 meV per atom in nine of ten, but about one magnetic run in fifty ended in another state."}, "notes": ["The moments are spins alone, and a site's is that within a sphere whose radius is about 0.4 of its atom's shortest bond.", "r²SCAN binds monovalent Cu in oxides too weakly against divalent Cu and the metal, by about 0.1 eV for each Cu atom in our test against measurement. So it makes Cu₂O unstable against CuO and Cu, though the real one is stable."], "caution": "Some of these results are doubtful; see the notes after them.", "structure": {"cell": {"a": 3.917, "c": 6.933}, "sites": [["Sr", "2g", 0, 0, 0.2421], ["Cu", "1c", 0.5, 0.5, 0], ["O", "2f", 0, 0.5, 0], ["Se", "1d", 0.5, 0.5, 0.5]], "relaxed_in": "r²SCAN", "starting_structure": "a calculated one from the Materials Project"}, "values": {"magnetic_order": "antiferromagnetic", "kind_of_order_is_decided_in_this_method": true, "net_moment_μB_per_formula_unit": 0.0, "site_moments_μB": {"Cu": [0.49, -0.49]}, "list_of_orders": [{"order": "the ground state's order (spins opposed in all of the Cu–Cu pairs at 3.91 Å and all at 6.95 Å)", "energy_meV_per_magnetic_atom": -70}, {"order": "spins opposed in all of the Cu–Cu pairs at 3.91 Å and none at 6.95 Å", "energy_meV_per_magnetic_atom": -69}, {"order": "parallel spins (0.2 μB on Cu)", "energy_meV_per_magnetic_atom": -2.2}, {"order": "no moments", "energy_meV_per_magnetic_atom": 0}]}, "ground_state": {"method": "r²SCAN", "program": "dft", "energy_above_hull_meV_per_atom": 24}, "notes_on_the_results": {"notes": ["By their coarse meshes of k-points, the list's energies can be several meV off.", "Spins are opposed in all of the Cu–Cu pairs at 3.92 Å and in none at 5.54 Å. The spins form alternating (111) layers, 2.6 Å apart. The pairs that O bridges at over 140° are Cu–O–Cu at 3.92 Å (180°), all opposed.", "This is the lowest state found from ten collinear starts. The list's distances and energies, per Cu, are from rougher runs with fewer k-points, on the structure relaxed from parallel spins. With the two compared states relaxed and with the full k-points, this state lies 67 meV per Cu below the state without moments. In the list, the states at −2.2 and 0 are metals.", "Without a U, the gap in r²SCAN of a compound with moments on an open d shell can be several times too narrow."]}}